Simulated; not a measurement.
{"formula": "NaMnInF6", "space_group": "P4_2nm", "property": "orbital make-up of the electronic states", "method": {"name": "r²SCAN+U (U = 1.7 eV on Mn), with Löwdin's projections of the states", "program": "our DFT code", "known_error": "In our tests on eleven compounds of Cr to Ni, VASP's U, which acts on other orbitals than our DFT code's, gave the d states 1 to 9 points more of the valence edge, in one made the lowest empty state another band's, and moved the d states' centre up by up to 0.4 eV and the anion's p down by up to 0.6 in the five where those were compared, while another choice of orbitals often changes a share by 10 to 60% of itself."}, "notes": ["Our DFT code projects the states on free atoms' orbitals, made orthogonal by Löwdin's method, and our own script averages over energy, so counts and shares are approximate.", "A shell's centre is the mean energy of the middle 80% of its filled states, over all its element's atoms, and its marks are the means around their 10% and 90% points. Its count includes its share of the bonds, so a formally empty shell has one too.", "What a shell has below the lowest energy that is counted, as in the 2s bands of N, O and F, is left out, so its count can be short.", "Energies are from the valence-band top, and states are counted down to −12 eV, or −17 for In 5s. A shell may have gaps between its marks, so its centre is a mean and needn't be a level. Weight in a distant band can pull a mark far out, and the centre too.", "The U lowers the filled states of the shell that it acts on and raises the empty ones, so these figures depend on its size.", "The shares of the highest filled and the lowest empty state are means over any states that are degenerate with them. Those within 0.3 eV can differ, since a flatter band nearby can outweigh that state.", "These states are calculated without spin–orbit coupling, which would split In 5p.", "The remaining notes are on the crystal's structure and ground state.", "In our tests on five chlorides and bromides, the gap in r²SCAN with a U was up to 1.5 eV too narrow. We have tested no fluoride, whose gap may be several eV too narrow.", "r²SCAN+U can choose the wrong magnetic order, or give one to a crystal that really has none."], "caution": "Some of these results are doubtful; see the notes after them.", "structure": {"cell": {"a": 4.98, "c": 10.022}, "sites": [["Na", "2a", 0, 0, 0], ["Mn", "2a", 0, 0, 0.3319], ["In", "2a", 0, 0, 0.6665], ["F", "4c", 0.1844, 0.1844, 0.5029], ["F", "4c", 0.2009, 0.2009, 0.8194], ["F", "4c", 0.2045, 0.2045, 0.1758]], "relaxed_in": "r²SCAN+U (U = 1.7 eV on Mn)", "starting_structure": "a calculated one from the Alexandria database"}, "values": {"filled_shells": {"Mn 3d": {"electrons_per_atom": 5.1, "centre_eV": -1.52, "lower_mark_eV": -4.7, "upper_mark_eV": -0.1}, "In 5s": {"electrons_per_atom": 0.4, "centre_eV": -6.61, "lower_mark_eV": -6.7, "upper_mark_eV": -5.5}, "In 5p": {"electrons_per_atom": 0.5, "centre_eV": -4.98, "lower_mark_eV": -5.6, "upper_mark_eV": -3.7}, "F 2p": {"electrons_per_atom": 5.7, "centre_eV": -3.93, "lower_mark_eV": -5.5, "upper_mark_eV": -3.0}}, "shares_within_0.3_eV_of_the_valence_band_top_percent": {"Mn 3d": 71, "F 2p": 26, "In 5p": 1, "the rest": 2}, "shares_within_0.3_eV_of_the_conduction_band_bottom_percent": {"In 5s": 32, "F 2p": 9, "In 5p": 1, "the rest": 57}, "shares_of_the_highest_filled_state_percent": {"Mn 3d": 71, "F 2p": 27, "the rest": 2}, "shares_of_the_lowest_empty_state_percent": {"In 5s": 31, "F 2p": 7, "the rest": 62}}, "ground_state": {"method": "r²SCAN+U", "program": "our DFT code", "energy_above_hull_meV_per_atom": 0, "magnetic_order": "antiferromagnetic", "kind_of_order_is_decided_in_this_method": false}, "notes_on_the_results": {"notes": ["The rest of the states lies in shells that aren't named, such as most elements' outer s, or in no orbital, as between the atoms. At the conduction-band bottom it is so large that the named shells are a poor description. Most metals' empty p shells aren't projected on, so their neighbours' counts and shares take in part of that weight.", "The remaining notes are on the crystal's structure and ground state.", "The magnetic order is undecided, since the lowest states are too close to rank with confidence.", "The gap depends on the order: in r²SCAN+U and on the same k-points, another state, with a net moment of 5.0 μB per formula unit, has a gap that is 0.23 eV narrower."]}, "run_times": {"this_property": ["Our DFT code, r²SCAN+U single point with density of states (36 atoms, 45 k-points, 396-point k-mesh for the density of states, spin-polarised): 9.7 min on 16 vCPUs (AMD EPYC)."]}}